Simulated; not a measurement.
{"formula": "Y3Sc2Al3O12", "space_group": "Ia-3d", "property": "the gap and the moments in a hybrid functional", "method": {"name": "a hybrid functional, starting from the crystal as relaxed in r²SCAN", "program": "dft", "settings": {"hybrid": "B3LYP"}, "run_in": "B3LYP", "as_run": ["The DFT code calculated the crystal as relaxed in r²SCAN, with no atom moved, in B3LYP, which has 20% exact exchange at every range, with parameters fitted to molecules."], "in_general": "Bands and any moments are made self-consistent in the hybrid from the ground state's magnetic order, with atoms held and without spin–orbit coupling. The less a crystal screens, the more exact exchange it needs. In our tests against 125 nonmagnetic solids' measured gaps, HSE06 was mostly nearer where PBE0 gave under 5 eV, which averaged 0.5 too wide. PBE0 was nearer above. Beyond 6.5 eV both fell short. The DFT code gives the levels and the moments, and our own scripts find the band edges among them."}, "notes": ["The DFT code calculated the crystal as relaxed in r²SCAN, with no atom moved, in B3LYP, which has 20% exact exchange at every range, with parameters fitted to molecules."], "values": {"band_gap_by_B3LYP_in_eV": 6.48}, "structure": {"cell": {"a": 12.333}, "sites": [["Y", "24c", 0.125, 0, 0.25], ["Sc", "16a", 0, 0, 0], ["Al", "24d", 0.375, 0, 0.25], ["O", "96h", 0.0315, 0.0568, 0.6568]], "relaxed_in": "r²SCAN", "starting_structure": "a calculated one from the Materials Project"}, "notes_on_the_results": {"notes": ["Band gap (B3LYP): 6.48 eV, direct, at Γ. r²SCAN's own gap is 4.96 eV, and direct."]}, "run_times": {"this_calculation": ["B3LYP single point with band energies (80 atoms, 2×2×2 k-mesh, bands at 1 k-point): 60 s on 32 vCPUs (AMD EPYC)."]}}